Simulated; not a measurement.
{"formula": "Ba3Pd4Cu4", "space_group": "I-43m", "property": "electric field gradients and quadrupole couplings", "method": {"name": "r²SCAN", "program": "our DFT code", "known_error": "In our tests on 74 crystals, 83 quadrupole couplings of various elements lay typically 10% from the measured ones, and within 25% four times in five, though small ones can be far off."}, "notes": ["The gradients are for atoms at rest. Vzz is the tensor's principal value of largest size. A coupling is the size of eQVzz/h, for the isotope's tabulated quadrupole moment Q (Stone, IAEA, INDC(NDS)-0833, 2021).", "The gradient at Pd is what is left of large parts that cancel. In our repeats of gradients over 0.3 × 10²¹ V/m² that passed our other checks, our DFT code's and VASP's sizes differed by over a quarter at 3 of 36 sites of Pd and 12 of 55 of Pt."], "caution": "Some of these results are doubtful; see the notes after them.", "values": {"sites": {"Ba": {"Vzz_1e21_V_per_m2": -12.1, "asymmetry": 0.0, "isotope": "137Ba", "quadrupole_coupling_size_MHz": 68.9, "highest_NQR_line_MHz": 34.5}, "Pd": {"Vzz_1e21_V_per_m2": -10.7, "asymmetry": 0.0, "isotope": "105Pd", "quadrupole_coupling_size_MHz": 170, "highest_NQR_line_MHz": 51.1}, "Cu": {"Vzz_1e21_V_per_m2": -5.89, "asymmetry": 0.0, "Vzz_axis": "along ⟨111⟩ (towards a neighbouring Pd)", "isotope": "63Cu", "quadrupole_coupling_size_MHz": 31.3, "highest_NQR_line_MHz": 15.7}}}, "structure": {"cell": {"a": 7.876}, "sites": [["Ba", "6b", 0, 0.5, 0.5], ["Pd", "8c", 0.1265, 0.1265, 0.1265], ["Cu", "8c", 0.309, 0.309, 0.309]], "relaxed_in": "r²SCAN", "starting_structure": "a calculated one from the Alexandria database"}, "ground_state": {"method": "r²SCAN", "program": "our DFT code", "energy_above_hull_meV_per_atom": 95, "magnetic_order": "none"}, "notes_on_the_results": {"notes": ["Among the atoms of Cu, Vzz lies along 4 different directions.", "By Löwdin's projections, Cu's d orbitals hold 9.78 electrons, and dxy + dx²−y² − (dxz + dyz)/2 − dz² is +0.03, with z along the axis of Vzz. These counts move charge from anions to cations, so they compare only between sites with like neighbours, and to about 0.03 electron. A positive imbalance makes Vzz more positive, but uneven p orbitals, which aren't counted, often outweigh it.", "At Ba and Pd, a coarser mesh of k-points may change the gradient by up to a quarter, or by 0.04 × 10²¹ V/m² where it is small."]}, "run_times": {"this_property": ["Our DFT code, r²SCAN single point with electric field gradients, 2 runs (11 atoms): 47 s (8×8×8 k-mesh) and 70 s (10×10×10 k-mesh) on 4 vCPUs (Intel Xeon).", "Our DFT code, r²SCAN single point (11 atoms, 8×8×8 k-mesh): 25 s on 4 vCPUs (AMD EPYC).", "Together these used 9.5 vCPU-minutes."]}}